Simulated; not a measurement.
{"formula": "Am5S6", "space_group": "C2/m", "property": "magnetic ground state among collinear orders", "method": {"name": "r²SCAN+rVV10", "program": "dft", "known_error": "On compounds of Ce, Yb and the actinides in our tests, it told rightly whether a magnet has a net moment or is an antiferromagnet in 29 of 41, and gave moments to 30 of 43 that have no magnetic order."}, "notes": ["The moments are spins alone, and a site's is that within a sphere whose radius is about 0.4 of its atom's shortest bond.", "A label such as Am1 counts that element's sites, in the structure's order.", "The values with spin–orbit coupling rest on a further run, with no atom moved and the spins started along c. All the others leave it out.", "The polarisation is averaged over about 0.1 eV.", "Nearly all the compounds of Am from which the hull is built are copies of like elements' compounds, so a missing competing phase is likelier than usual.", "A partly filled 5f shell has several states in r²SCAN, and a calculation can end in one that is up to 0.1 eV per atom above the lowest, with another gap and another ranking of the magnetic orders. In our tests, r²SCAN's volumes for metals with moments on americium ran from 4 to 15% too large. In our tests against measurement, r²SCAN bound trivalent americium too weakly, by about 0.8 eV for each Am atom, and tetravalent by 0.4. So it can make americium divalent where it really isn't.", "The moments on americium are the spins alone, without the orbital moment. In trivalent americium, the usual kind, the orbital moment cancels the spin, so americium may really have no moment.", "The fillings of the 5f orbitals in these states weren't compared, so some of the difference between them may not be a coupling of the spins.", "r²SCAN+rVV10 can give a metal moments that are too large, or that the real one lacks, and can choose the wrong order."], "caution": "Some of these results are doubtful; see the notes after them.", "structure": {"cell": {"a": 7.024, "b": 12.129, "c": 6.982, "beta": 109.32}, "sites": [["Am", "2a", 0, 0, 0], ["Am", "4g", 0, 0.3385, 0], ["Am", "4h", 0, 0.168, 0.5], ["S", "4i", 0.2394, 0, 0.7534], ["S", "8j", 0.2412, 0.1727, 0.2435]], "relaxed_in": "r²SCAN+rVV10", "starting_structure": "a guess, made by putting other elements into another crystal's structure, with its cell estimated from like compounds, by learned potentials and a fit to DFT's volumes"}, "values": {"magnetic_order": "ferromagnetic", "kind_of_order_is_decided_in_this_method": true, "net_moment_μB_per_formula_unit": 33.0, "magnetisation_T": 1.37, "site_moments_μB": {"Am1": 6.13, "Am2": 6.16, "Am3": 6.2, "S1": -0.12, "S2": -0.11}, "spin_polarisation_at_fermi_level_percent": 100, "whole_band_gap_of_the_insulating_spin_eV": 3.06, "with_spin_orbit": {"sizes_of_spin_moments_μB": {"Am": 5.97}, "net_spin_moment_μB_per_formula_unit": 32.24}, "without_it_on_the_same_k_points": {"sizes_of_spin_moments_μB": {"Am": 6.17}, "net_spin_moment_μB_per_formula_unit": 33.0}, "list_of_orders": [{"order": "parallel spins", "energy_meV_per_magnetic_atom": 0}, {"order": "spins opposed in none of the Am2–Am2 pairs at 3.92 Å, none of the Am1–Am2 pairs at 4.02 Å, none of the Am3–Am3 pairs at 4.04 Å, half of the Am1–Am3 pairs at 4.04 Å, half of the Am2–Am3 pairs at 5.69 Å, half of the Am1–Am3 pairs at 5.71 Å and half of the Am2–Am3 pairs at 5.71 Å", "energy_meV_per_magnetic_atom": 63}, {"order": "spins opposed in all of the Am2–Am2 pairs at 3.92 Å, half of the Am1–Am2 pairs at 4.02 Å, half of the Am3–Am3 pairs at 4.04 Å, none of the Am1–Am3 pairs at 4.04 Å, half of the Am2–Am3 pairs at 5.69 Å, half of the Am1–Am3 pairs at 5.71 Å and half of the Am2–Am3 pairs at 5.71 Å", "energy_meV_per_magnetic_atom": 71}, {"order": "spins opposed in all of the Am2–Am2 pairs at 3.92 Å, half of the Am1–Am2 pairs at 4.02 Å, half of the Am3–Am3 pairs at 4.04 Å, half of the Am1–Am3 pairs at 4.04 Å, all of the Am2–Am3 pairs at 5.69 Å, all of the Am1–Am3 pairs at 5.71 Å and all of the Am2–Am3 pairs at 5.71 Å", "energy_meV_per_magnetic_atom": 122}]}, "ground_state": {"method": "r²SCAN+rVV10", "program": "dft", "energy_above_hull_meV_per_atom": 28}, "notes_on_the_results": {"notes": ["By their coarse meshes of k-points, the list's energies can be several meV off.", "The pairs that S bridges at over 140° are Am–S–Am at 5.69 Å (176°) and 5.71 Å (175 to 176°).", "This is the lowest state found from 27 collinear starts. The list's distances and energies, per Am, are from rougher runs with fewer k-points, on the structure relaxed from parallel spins. With the two compared states relaxed and with the full k-points, the best other state lies 61 meV per Am higher. The list leaves out further states, from +73 up.", "It is a half-metal, with its gap in the minority spin. DFT can miss strong correlation in the 5f bands of americium, so the real states at the Fermi level may be quite different."]}}